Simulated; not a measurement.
{"formula": "Cs2RuF6", "space_group": "I4/mmm", "property": "effective masses", "method": {"name": "r²SCAN without spin–orbit coupling or phonons, as the bare bands' conductivity masses, averaged over each edge's carriers at 300 K", "program": "The DFT code and BoltzTraP2 26.3.1"}, "notes": ["A carrier's mass is the harmonic mean over directions.", "The distance to the next band is the least at one k-point, among the states within 0.1 eV of the edge.", "The masses are averaged over magnetic domains.", "The moments are held in their order, which a real crystal may have lost at 300 K. Another order, even of nearly the same energy, can halve or double a heavy mass.", "Values are capped at 50 mₑ. A heavier mass is only rough, and the interpolation's noise can make it far too light.", "The magnetic cell is 4 times as large as the crystal's primitive cell. That folds the bands, so the next band can be the same one, brought from another wavevector.", "The remaining notes are on the crystal's structure and ground state.", "r²SCAN can choose the wrong magnetic order, or give one to a crystal that really has none."], "caution": "Some of these results are doubtful; see the notes after them.", "values": {"electron_mass_mₑ": "over 50", "electron_masses_by_direction_mₑ": {"in the ab plane": "over 50", "along c": "over 50"}, "electron_density_of_states_mass_mₑ": 31, "effective_density_of_conduction_states_at_300_K_per_cm3": 4.4e+21, "distance_to_the_next_conduction_band_of_its_spin_eV": 0.0, "hole_mass_mₑ": "over 50", "hole_masses_by_direction_mₑ": {"in the ab plane": "over 50", "along c": "over 50"}, "hole_density_of_states_mass_mₑ": 23, "effective_density_of_valence_states_at_300_K_per_cm3": 2.8e+21, "distance_to_the_next_valence_band_of_its_spin_eV": 0.0}, "structure": {"cell": {"a": 6.498, "c": 8.734}, "sites": [["Cs", "4d", 0, 0.5, 0.25], ["Ru", "2a", 0, 0, 0], ["F", "4e", 0, 0, 0.2166], ["F", "8h", 0.2119, 0.2119, 0]], "relaxed_in": "r²SCAN", "starting_structure": "a calculated one from the Alexandria database"}, "ground_state": {"method": "r²SCAN", "program": "dft", "energy_above_hull_meV_per_atom": 0, "magnetic_order": "antiferromagnetic", "kind_of_order_is_decided_in_this_method": false}, "notes_on_the_results": {"notes": ["Electrons: 170 mₑ in the ab plane and 2500 along c, with a harmonic mean of 250. Their density-of-states mass, with all bands and valleys, is 31.3 mₑ. At the edge's own wavevector, the next band of its spin lies 0.01 eV higher. Among the states within 0.1 eV of the edge, that vertical distance falls to zero.", "Holes: 95 mₑ in the ab plane and 800 along c, with a harmonic mean of 130. Their density-of-states mass, with all bands and valleys, is 23.0 mₑ. At the edge's own wavevector, the next band of its spin lies 0.01 eV lower. Among the states within 0.1 eV of the edge, that vertical distance falls to zero.", "The gap of these bands, 0.71 eV, is well under HSE06's, 2.57, so their edges may be other states than the real ones, or have other shapes.", "A check of the slopes at some points suggests that the interpolation makes the holes about 9% too heavy.", "The remaining notes are on the crystal's structure and ground state.", "The crystal's relaxation began in space group Fm-3m with 9 atoms in the primitive cell, and didn't keep that symmetry.", "The magnetic order is undecided, since the lowest states are too close to rank with confidence.", "Without a U, the gap in r²SCAN of a compound with moments on an open d shell can be several times too narrow.", "The ground state leaves out spin–orbit coupling, which is strong on Ru, and can change or remove the moments, and with them the order and any gap."], "on_the_method": {"known_error": "We have no test on magnets or on bands as narrow as its electrons' and holes', whose masses depend strongly on the functional, and whose real carriers often hop as small polarons."}}, "run_times": {"this_property": ["r²SCAN single point with band energies, 5 runs (36 atoms, 72 k-points, spin-polarised): from 41 s (bands at 28 k-points) to 7.5 min (bands at 320 k-points) on 16 vCPUs, summing to 13 min.", "BoltzTraP2, band interpolation and Boltzmann transport (36 atoms, 12 bands, 28 irreducible k-points): 4 s on 4 vCPUs (AMD EPYC).", "Together these used 3.5 vCPU-hours."]}}